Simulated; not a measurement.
{"formula": "Cs3AuSe2", "space_group": "R-3c", "property": "band gap", "method": {"name": "HSE06, without phonons or spin–orbit coupling, but for the values that name the coupling", "program": "dft", "known_error": "In our tests on 150 semiconductors to which it gave 1 to 4 eV, HSE06 missed the measured gap by 0.3 eV on average, and was up to about 1 eV too narrow in ionic ones."}, "notes": ["The change that spin–orbit coupling makes to the gap is from HSE06 made self-consistent with it.", "In our tests on 16 gaps under 4 eV, HSE06 with the coupling was 0.2 eV narrower than measured on average, and it can be 1 eV narrower in an ionic crystal."], "structure": {"cell": {"a": 9.743, "c": 18.889}, "sites": [["Cs", "18e", 0.2891, 0, 0.25], ["Au", "6b", 0, 0, 0], ["Se", "12c", 0, 0, 0.1287]], "relaxed_in": "r²SCAN+rVV10", "starting_structure": "a calculated one, made by putting other elements into a structure from the Materials Project or the Crystallography Open Database and relaxing it with the learned potential PET-OMat"}, "values": {"band_gap_eV": 2.86, "gap_type": "direct", "valence_top_at": "Γ", "conduction_bottom_at": "Γ", "least_direct_gap_eV": 2.86, "band_gap_with_spin_orbit_eV": 2.73, "least_direct_gap_with_spin_orbit_eV": 2.73}, "ground_state": {"method": "r²SCAN+rVV10", "program": "dft", "energy_above_hull_meV_per_atom": 0, "band_gap_eV": 2.26, "band_gap_with_spin_orbit_eV": 2.13, "magnetic_order": "none"}, "run_times": {"this_property": ["HSE06 single point with band energies (12 atoms, 3×3×3 k-mesh, bands at 3 k-points): 42 s on 16 vCPUs (Intel Xeon).", "HSE06 single point (12 atoms, 9 k-points): 13 s on 16 vCPUs (Intel Xeon).", "HSE06+SOC single point (12 atoms, 9 k-points): 86 s on 16 vCPUs (Intel Xeon).", "Together these used 38 vCPU-minutes."]}}